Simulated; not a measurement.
{"formula": "Ti2AlC", "space_group": "P6_3/mmc", "property": "the optical frequencies, with the atoms that move in each", "method": {"name": "lattice dynamics at Γ, starting from the crystal as relaxed in BEEF-vdW", "program": "VASP 6.6.1", "run_in": "BEEF-vdW", "as_run": ["VASP calculated the vibrations at Γ from displacements in BEEF-vdW, for the relaxed crystal."], "in_general": "The harmonic frequencies at the zone centre of the primitive cell are calculated in the ground state's own method and magnetic order, for a metal or an insulator. They leave out the longitudinal shift, anharmonicity and the rest of the zone, so they can't show that a crystal is stable. Against 15 or more crystals' measurements, r²SCAN's and HSE06's highest frequency was typically 2 or 3% off, more if soft. Our DFT code gives the force constants, or VASP the forces on displaced atoms, from which our own scripts take them. The scripts impose the crystal's symmetry and the acoustic sum rule, and find the modes."}, "notes": ["VASP calculated the vibrations at Γ from displacements in BEEF-vdW, for the relaxed crystal."], "structure": {"cell": {"a": 3.063, "c": 13.72}, "sites": [["Ti", "4f", "1/3", "2/3", 0.5838], ["Al", "2c", "1/3", "2/3", 0.25], ["C", "2a", 0, 0, 0]], "relaxed_in": "BEEF-vdW", "starting_structure": "a calculated one from the Materials Project"}, "values": {"lowest_optical_vibration_at_Γ_in_cm⁻¹": 97, "highest_vibration_at_Γ_without_the_longitudinal_shift_in_cm⁻¹": 639}, "notes_on_the_results": {"notes": ["Optical vibrations at Γ in cm⁻¹, each with the element that has the largest share of its kinetic energy: 97 (×2, 89% Ti), 149 (90% Ti), 149 (×2, 94% Al), 177 (×2, 80% Al), 252 (78% Al), 265 (×2, 94% Ti), 265 (×2, 100% Ti), 318 (80% Al), 357 (100% Ti), 394 (78% Ti), 584 (90% C), 591 (90% C), 639 (×2, 89% C), 639 (×2, 89% C).", "Each element's frequency in cm⁻¹, if one of its atoms moved in every primitive cell, all in step, with the other atoms held, as a root mean square over sites and directions: Ti 266, Al 211 and C 589. That leaves out the forces between an atom and its own copies, the nearest 3.1 Å away, so an atom that moved alone could be far faster. The root mean square of all the frequencies at Γ, with the three acoustic ones as zero, is 365 cm⁻¹."]}, "run_times": {"this_calculation": ["VASP, BEEF-vdW forces in one displaced cell for Γ phonons, 5 runs (8 atoms, 1,024 k-points): 3.2 to 6.9 min each on 16 vCPUs (AMD EPYC), summing to 28 min."]}}